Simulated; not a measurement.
{"formula": "SrCaPt10", "space_group": "Pmmm", "property": "electric field gradients and quadrupole couplings", "method": {"name": "r²SCAN", "program": "dft", "known_error": "These runs use's own PAW data, which differ from the ground state's."}, "notes": ["The gradients are for atoms at rest. Vzz is the tensor's principal value of largest size. A coupling is the size of eQVzz/h, for the isotope's tabulated quadrupole moment Q (Stone, IAEA, INDC(NDS)-0833, 2021). A site's number counts its element's sites in the structure's order.", "Spin–orbit coupling is left out, which can move the gradients at and beside Pt. In our tests it moved some heavy elements' by next to nothing, and Bi's in Bi₂Se₃ by over half."], "caution": "Some of these results are doubtful; see the notes after them.", "structure": {"cell": {"a": 4.37, "b": 5.402, "c": 9.36}, "sites": [["Sr", "1a", 0, 0, 0], ["Ca", "1g", 0, 0.5, 0.5], ["Pt", "1d", 0.5, 0, 0.5], ["Pt", "1f", 0.5, 0.5, 0], ["Pt", "2q", 0, 0, 0.3374], ["Pt", "2r", 0, 0.5, 0.1715], ["Pt", "4v", 0.5, 0.2506, 0.252]], "relaxed_in": "r²SCAN", "starting_structure": "a calculated one from the Alexandria database"}, "values": {"sites": {"Sr": {"Vzz_1e21_V_per_m2": 6.81, "asymmetry": 0.0, "isotope": "87Sr", "quadrupole_coupling_size_MHz": 50.2, "highest_NQR_line_MHz": 8.36}, "Ca": {"Vzz_1e21_V_per_m2": 3.29, "asymmetry": 0.03, "isotope": "43Ca", "quadrupole_coupling_size_MHz": 3.24, "highest_NQR_line_MHz": 0.695}, "Pt1": {"Vzz_1e21_V_per_m2": 12.6, "asymmetry": 0.77, "Vzz_axis": "along b"}, "Pt2": {"Vzz_1e21_V_per_m2": 12.7, "asymmetry": 0.99}, "Pt3": {"Vzz_1e21_V_per_m2": -9.99, "asymmetry": 0.13, "Vzz_axis": "along a"}, "Pt4": {"Vzz_1e21_V_per_m2": -10.9, "asymmetry": 0.17, "Vzz_axis": "along a"}, "Pt5": {"Vzz_1e21_V_per_m2": 12.8, "asymmetry": 0.88, "Vzz_axis": "at 90° to its shortest bond (to Pt)"}}}, "ground_state": {"method": "r²SCAN", "program": "dft", "energy_above_hull_meV_per_atom": 2, "magnetic_order": "none"}, "notes_on_the_results": {"notes": ["By Löwdin's projections in the DFT code, Pt1's d orbitals hold 8.92 electrons, and dxy + dx²−y² − (dxz + dyz)/2 − dz² is −0.25, with z along the axis of Vzz; Pt2's d orbitals hold 8.94 electrons, and dxy + dx²−y² − (dxz + dyz)/2 − dz² is −0.23, with z along the axis of Vzz; Pt5's d orbitals hold 8.93 electrons, and dxy + dx²−y² − (dxz + dyz)/2 − dz² is −0.24, with z along the axis of Vzz. These counts move charge from anions to cations, so they compare only between sites with like neighbours, and to about 0.03 electron. A positive imbalance makes Vzz more positive, but uneven p orbitals, which aren't counted, often outweigh it.", "The gradient at Pt1, Pt2, Pt3, Pt4 and Pt5 is what is left of large parts that cancel.", "At Sr and Ca, a coarser mesh of k-points may change the gradient by up to a quarter, or by 0.04 × 10²¹ V/m² where it is small.", "We haven't compared a gradient at Pt1, Pt2, Pt3, Pt4 and Pt5 with measurement, so the known error doesn't cover it.", "Where the asymmetry is near 1, Vzz's sign and axis say little."]}, "run_times": {"this_property": ["r²SCAN single point with electric field gradients (12 atoms, 880 k-points): 93 s on 4 vCPUs (Intel Xeon).", "r²SCAN single point with electric field gradients on a coarser k-mesh as a check (12 atoms, 392 k-points): 29 s on 4 vCPUs (Intel Xeon).", "r²SCAN single point (12 atoms, 392 k-points): 55 s on 4 vCPUs (AMD EPYC).", "Together these used 12 vCPU-minutes."]}}